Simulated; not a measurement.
{"formula": "CdZnSi2As4", "space_group": "I-4", "property": "Pockels effect", "method": {"name": "r²SCAN perturbation theory for χ⁽²⁾, the Raman tensors, the Born charges and the vibrations at Γ, in a clamped cell at 0 K and at low optical frequency", "program": "The DFT code, with our own scripts for combining those by Veithen, Gonze and Ghosez's formula", "known_error": "In our tests on three crystals whose gaps in r²SCAN are under 1.5 eV, CdSe's r was 0.9 times the measured one, GaAs's 1.4 times, and CuCl's had the wrong sign."}, "notes": ["r is in Voigt's notation, with x, y and z along a, b and c. Symmetry gives the entries that aren't listed, and all change sign in the inverted crystal.", "Each largest value is over all polarisations of the light and directions of the field. The field's sense, which isn't given, is the one that makes r positive, and its parts' signs follow that.", "A field E changes the refractive index n by −n³rE/2.", "The remaining notes are on the crystal's structure and ground state.", "The gap in r²SCAN is typically 20 to 30% too narrow, by our tests."], "values": {"largest_r_pm_per_V": 3.68, "largest_n3r_pm_per_V": 140, "largest_n3r_over_the_permittivity_along_the_field_pm_per_V": 10.5, "of_the_largest_r": {"light_polarised": "at θ = 57° from z and φ = −44° from x", "field": "at θ = 51° from z and φ = −44° from x", "electrons_part_pm_per_V": 4.14, "ions_part_pm_per_V": -0.46, "clamped_permittivity_along_the_field": 13.3, "vibrations_that_give_most": [{"frequency_cm-1": 127, "part_pm_per_V": -0.22, "kinetic_energy": "58% on As, 17% on Zn and 16% on Si"}, {"frequency_cm-1": 364, "part_pm_per_V": -0.1, "kinetic_energy": "76% on Si and 23% on As"}, {"frequency_cm-1": 218, "part_pm_per_V": -0.07, "kinetic_energy": "76% on As and 18% on Cd"}]}, "r_pm_per_V": {"r63": -3.31, "r41": -3.11, "r51": 0.11, "r13": 0.1}, "electrons_parts_pm_per_V": {"r63": -3.62, "r41": -3.58, "r51": 0.09, "r13": 0.09}, "ions_parts_pm_per_V": {"r63": 0.3, "r41": 0.46, "r51": 0.02, "r13": 0.01}, "refractive_indices_for_light_polarised": {"across c": 3.356, "along c": 3.375}}, "structure": {"cell": {"a": 5.754, "c": 10.965}, "sites": [["Cd", "2a", 0, 0, 0], ["Zn", "2c", 0, 0.5, 0.25], ["Si", "2b", 0, 0, 0.5], ["Si", "2d", 0, 0.5, 0.75], ["As", "8g", 0.2232, 0.2391, 0.63]], "relaxed_in": "r²SCAN", "starting_structure": "a calculated one from the Open Quantum Materials Database"}, "ground_state": {"method": "r²SCAN", "program": "dft", "energy_above_hull_meV_per_atom": 12, "magnetic_order": "none"}, "notes_on_the_results": {"notes": ["The electrons' response keeps r²SCAN's own gap, which is about 1.3 eV on its k-mesh, though a mesh can miss the band edges. The cell is clamped, as above its acoustic resonances, so the part that a piezoelectric strain adds is left out.", "The product n³r is largest for about the same light and field as r.", "The ratio of n³r to the clamped permittivity along the field is largest for about the same light and field as r."]}, "run_times": {"this_property": ["r²SCAN DFPT Raman tensors and χ⁽²⁾ with their ground state (8 atoms, 4×4×4 k-mesh, 12×12×12 k-mesh for the density and further k-points of its own for the field's response): 9.8 min on 16 vCPUs (AMD EPYC).", "r²SCAN DFPT Γ-point phonons, permittivity and Born charges with their ground state (8 atoms, 128 k-points, 9×9×9 k-mesh for the density and further k-points of its own for the field's response): 2.8 min on 16 vCPUs (Intel Xeon).", "Together these used 3.4 vCPU-hours."]}}